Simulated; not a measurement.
{"formula": "Rb2AgAu3I8", "space_group": "C2/c", "property": "spin–orbit splittings at the band edges", "method": {"name": "r²SCAN with spin–orbit coupling", "program": "dft", "known_error": "In our tests on 11 semiconductors with no atom heavier than tellurium, r²SCAN's split-off energies were typically 5% under the measured ones (in Carrier and Wei, arXiv:cond-mat/0403409), while its gaps are usually too narrow, and its spin splittings have had only one test against measurement (Sakano et al., arXiv:1205.3005)."}, "notes": ["The bands, and so the gap, were made self-consistent with spin–orbit coupling, with no atom moved.", "The crystal has an inversion, which with time reversal keeps every level twofold, so no band's spins are split.", "Coordinates of k are in the reciprocal axes of the conventional cell.", "The remaining notes are on the crystal's structure and ground state.", "r²SCAN+rVV10 puts Cu's and Ag's filled d levels too high, so such a compound's gap is typically 1 to 2 eV too narrow, and can close."], "structure": {"cell": {"a": 13.235, "b": 7.531, "c": 20.79, "beta": 102.23}, "sites": [["Rb", "8f", 0.2063, 0.4729, 0.0932], ["Ag", "4e", 0, 0.9726, 0.25], ["Au", "4a", 0, 0, 0], ["Au", "8f", 0.0959, 0.4984, 0.3015], ["I", "8f", 0.0292, 0.2257, 0.3563], ["I", "8f", 0.049, 0.2805, 0.9342], ["I", "8f", 0.1774, 0.2399, 0.7486], ["I", "8f", 0.196, 0.0322, 0.5654]], "relaxed_in": "r²SCAN+rVV10", "starting_structure": "a measured one from the Crystallography Open Database"}, "values": {"r²SCAN_gap_without_the_coupling_eV": 0.77, "r²SCAN_gap_with_the_coupling_eV": 0.72, "valence_top_at": "near k = (0.99, 0.26, 0.02)", "conduction_bottom_at": "zone-boundary point k = (1, 0, 0)", "valence_spin_splitting_meV": 0, "valence_spin_splitting_coefficient_α_eV_Å": 0, "conduction_spin_splitting_meV": 0, "conduction_spin_splitting_coefficient_α_eV_Å": 0}, "ground_state": {"method": "r²SCAN+rVV10", "program": "dft", "energy_above_hull_meV_per_atom": 0, "magnetic_order": "none"}, "notes_on_the_results": {"notes": ["Without the coupling, neither edge is a threefold level that lies clear of the other bands, so no split-off energy is given."]}, "run_times": {"this_property": ["r²SCAN single point (28 atoms, 9 k-points): 27 s on 4 vCPUs (Intel Xeon).", "r²SCAN single point (28 atoms, 50 k-points): 41 s on 16 vCPUs (Intel Xeon).", "r²SCAN single point with band energies, 2 runs (28 atoms, 30 k-points): 20 s (bands at 14 k-points) and 79 s (bands at 40 k-points) on 16 vCPUs.", "r²SCAN+SOC single point with band energies (28 atoms, 15 k-points, with a search for the band edges over many further k-points): 2.3 min on 16 vCPUs (Intel Xeon).", "Together these used 76 vCPU-minutes."]}}